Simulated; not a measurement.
{"formula": "NdSbO4", "space_group": "P2_1/c", "property": "electric field gradients and quadrupole couplings", "method": {"name": "r²SCAN", "program": "our DFT code", "known_error": "In our tests on 74 crystals, 83 quadrupole couplings of various elements lay typically 10% from the measured ones, and within 25% four times in five, though small ones can be far off."}, "notes": ["The gradients are for atoms at rest. Vzz is the tensor's principal value of largest size. A coupling is the size of eQVzz/h, for the isotope's tabulated quadrupole moment Q (Stone, IAEA, INDC(NDS)-0833, 2021). A site's number counts its element's sites in the structure's order.", "Spin–orbit coupling is left out, which can move the gradients at and beside Sb. In our tests it moved some heavy elements' by next to nothing, and Bi's in Bi₂Se₃ by over half.", "Any hyperfine field from the 4f moments of Nd is left out.", "The remaining notes are on the crystal's structure and ground state.", "Nd is calculated as trivalent, with its 4f electrons held in the core, so their moment and levels are left out. Its PAW file is pslibrary's, regenerated with an added f projector that was set by agreement with VASP.", "The gap in r²SCAN is usually too narrow, but the 4f levels that are left out, above all Pr's and Tb's, can really lie inside a wide gap, and make the real one narrower still.", "The ground state's values with spin–orbit coupling are our DFT code's without it, plus the changes that VASP finds in r²SCAN, since our DFT code can't add it with our PAW files that hold 4f electrons in the core."], "caution": "The crystal's structure or ground state is in some doubt; see the notes after the results.", "structure": {"cell": {"a": 7.678, "b": 5.52, "c": 7.675, "beta": 100.36}, "sites": [["Nd", "4e", 0.1508, 0.2258, 0.3994], ["Sb", "4e", 0.3365, 0.7317, 0.1987], ["O", "4e", 0.1203, 0.5237, 0.1735], ["O", "4e", 0.1729, 0.5032, 0.6298], ["O", "4e", 0.3325, 0.6417, 0.9452], ["O", "4e", 0.4398, 0.0886, 0.7968]], "relaxed_in": "r²SCAN", "starting_structure": "a calculated one from the Materials Project"}, "values": {"sites": {"Nd": {"Vzz_1e21_V_per_m2": null}, "Sb": {"Vzz_1e21_V_per_m2": 7.04, "asymmetry": 0.21, "Vzz_axis": "at 89° to its shortest bond (to O)", "isotope": "121Sb", "quadrupole_coupling_size_MHz": 92.4, "highest_NQR_line_MHz": 27.5}, "O1": {"Vzz_1e21_V_per_m2": 7.86, "asymmetry": 0.21, "isotope": "17O", "quadrupole_coupling_size_MHz": 4.86, "highest_NQR_line_MHz": 1.45}, "O2": {"Vzz_1e21_V_per_m2": 8.23, "asymmetry": 0.09, "isotope": "17O", "quadrupole_coupling_size_MHz": 5.1, "highest_NQR_line_MHz": 1.53}, "O3": {"Vzz_1e21_V_per_m2": 11.4, "asymmetry": 0.52, "isotope": "17O", "quadrupole_coupling_size_MHz": 7.06, "highest_NQR_line_MHz": 2.02}, "O4": {"Vzz_1e21_V_per_m2": 11.8, "asymmetry": 0.69, "isotope": "17O", "quadrupole_coupling_size_MHz": 7.31, "highest_NQR_line_MHz": 2.04}}}, "ground_state": {"method": "r²SCAN", "program": "our DFT code", "energy_above_hull_meV_per_atom": 0, "magnetic_order_without_4f_moments": "none"}, "notes_on_the_results": {"notes": ["In 10²¹ V/m², Vzz comes out as +17.0 (asymmetry 0.52) at Nd. That isn't given as a value, since the 4f electrons are frozen as a round shell, which leaves out their own gradient.", "By Löwdin's projections, Sb's p orbital along the axis of Vzz holds 0.58 electrons, and the two across it 0.59 each on average. These counts move charge from anions to cations, so they compare only between sites with like neighbours, and to about 0.03 electron. In our tests an imbalance of under 0.2 electron followed the gradient poorly.", "The remaining notes are on the crystal's structure and ground state.", "Learned potentials relaxed some other structures of this formula and put them higher, and DFT didn't calculate them, so one may still be lower."]}, "run_times": {"this_property": ["Our DFT code, r²SCAN single point with electric field gradients (24 atoms, 120 k-points): 11 s on 16 vCPUs (AMD EPYC).", "Our DFT code, r²SCAN single point (24 atoms, 120 k-points): 15 s on 16 vCPUs (AMD EPYC).", "Together these used 6.9 vCPU-minutes."]}}